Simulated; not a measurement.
{"formula": "ZnAl2GeN4", "space_group": "I-42m", "property": "Seebeck coefficient against doping and temperature", "of": {"carriers": "electrons"}, "method": {"name": "Boltzmann equation at a constant relaxation time, on r²SCAN's bands with spin–orbit coupling", "program": "The DFT code and BoltzTraP2 26.3.1"}, "notes": ["BoltzTraP2 interpolated the bands from 215 k-points that symmetry leaves distinct, and misses further points near the edges by about 2 meV.", "Each mass is that of one parabolic band with as many electrons and the same conductivity or Seebeck coefficient.", "The values without an axis are for grains of all orientations side by side.", "While one sign of carrier conducts, the coefficient depends on how the relaxation time changes with energy, and not on its length. The second set of values has scattering in proportion to the density of states, which in doped crystals missed measurements by more, nearly always falling short, and sometimes had the wrong sign.", "Doping only moves the Fermi level in the static crystal's bands, which is crude at 10²¹ per cm³. Phonon drag and polarons are left out, and whether the crystal can be so doped or so heated isn't calculated.", "The remaining notes are on the crystal's structure and ground state.", "The gap in r²SCAN is typically 20 to 30% too narrow, by our tests."], "caution": "Some of these results are doubtful; see the notes after them.", "values": {"net_doping_per_cm3": [1e+18, 1e+19, 1e+20, 1e+21], "seebeck_coefficient_microvolt_per_K": {"300 K": [-329, -148, -40, null], "600 K": [-420, -228, -79, null], "900 K": [-474, -280, -114, null]}, "seebeck_coefficient_with_scattering_by_density_of_states_microvolt_per_K": {"300 K": [-280, -110, -22, null], "600 K": [-369, -181, -46, null], "900 K": [-421, -228, -69, null]}, "seebeck_coefficient_by_axis_microvolt_per_K": {"a": {"300 K": [-329, -148, -40, null], "600 K": [-419, -228, -78, null], "900 K": [-474, -279, -113, null]}, "c": {"300 K": [-329, -149, -41, null], "600 K": [-420, -229, -80, null], "900 K": [-476, -281, -116, null]}}, "conductivity_over_relaxation_time_1e18_per_ohm_m_s": {"300 K": [0.1, 0.98, 8.7, null], "600 K": [0.095, 0.94, 8.6, null], "900 K": [0.092, 0.91, 8.4, null]}, "conductivity_over_relaxation_time_by_axis_1e18_per_ohm_m_s": {"a": {"300 K": [0.11, 1.1, 9.4, null], "600 K": [0.1, 1.0, 9.2, null], "900 K": [0.098, 0.97, 9.0, null]}, "c": {"300 K": [0.084, 0.83, 7.5, null], "600 K": [0.081, 0.8, 7.4, null], "900 K": [0.078, 0.78, 7.2, null]}}, "fermi_level_above_the_conduction_band_bottom_eV": {"300 K": [-0.03, 0.05, 0.26, null], "600 K": [-0.12, 0.01, 0.25, null], "900 K": [-0.23, -0.04, 0.23, null]}, "conductivity_mass_in_electron_masses": {"300 K": [0.28, 0.29, 0.32, null], "600 K": [0.3, 0.3, 0.33, null], "900 K": [0.31, 0.31, 0.34, null]}, "seebeck_mass_in_electron_masses": {"300 K": [0.28, 0.28, 0.29, null], "600 K": [0.28, 0.28, 0.29, null], "900 K": [0.29, 0.29, 0.3, null]}, "highest_power_factor_over_relaxation_time_1e10_W_per_m_K2_s": {"300 K": 2.2, "600 K": 6.0, "900 K": 12}, "doping_at_that_power_factor_per_cm3": {"300 K": 1e+19, "600 K": 4e+19, "900 K": 3e+20}, "seebeck_coefficient_at_that_power_factor_microvolt_per_K": {"300 K": -131, "600 K": -136, "900 K": -70}, "with_a_coefficient_of_at_least_100_microvolt_per_K": {"highest_power_factor_over_relaxation_time_1e10_W_per_m_K2_s": {"900 K": 11}, "doping_at_that_power_factor_per_cm3": {"900 K": 8e+19}, "seebeck_coefficient_at_that_power_factor_microvolt_per_K": {"900 K": -127}}, "gap_of_these_bands_eV": 3.37}, "structure": {"cell": {"a": 4.462, "c": 8.725}, "sites": [["Zn", "2a", 0, 0, 0], ["Al", "4d", 0, 0.5, 0.25], ["Ge", "2b", 0, 0, 0.5], ["N", "8i", 0.2334, 0.2334, 0.3693]], "relaxed_in": "r²SCAN", "starting_structure": "a calculated one from the Alexandria database"}, "ground_state": {"method": "r²SCAN", "program": "dft", "energy_above_hull_meV_per_atom": 9, "magnetic_order": "none"}, "notes_on_the_results": {"notes": ["The bands have a gap of 3.37 eV, against a gap of 3.37 eV without spin–orbit coupling.", "Within 0.3 eV of their bottom, the conduction bands have minima at Γ (one valley).", "A null Seebeck coefficient at one doping is where the Fermi level would lie over 0.5 eV beyond the gap, which wasn't calculated.", "The highest power factor is sought among the dopings of 10¹⁷ to 10²¹ per cm³ that give the coefficient the carriers' own sign, and leave the Fermi level within 0.5 eV of the gap. At 900 K it is still rising at one of those limits. At 900 K its coefficient is under 100 μV/K in size, so the carriers' own conduction of heat would leave a poor thermoelectric."], "on_the_method": {"known_error": "In our only tests with gaps over 1 eV in r²SCAN, on three oxides and TiCoSb, whose gaps reach 2.2 eV, it fell short of all 14 measured coefficients, typically by a third."}}, "run_times": {"this_property": ["r²SCAN+SOC single point with band energies, 3 runs (8 atoms, 5×5×5 k-mesh): from 8 s (bands at 50 k-points) to 17 s (bands at 144 k-points) on 16 vCPUs (AMD EPYC), summing to 35 s.", "BoltzTraP2, band interpolation and Boltzmann transport (8 atoms, 12 bands, 215 irreducible k-points): 8 s on 4 vCPUs (AMD EPYC).", "BoltzTraP2, band interpolation and search for valleys (8 atoms, 12 bands, 215 irreducible k-points): 4 s on 4 vCPUs (AMD EPYC).", "Together these used 10 vCPU-minutes."]}}